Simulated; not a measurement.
{"material": "amorphous B₄₈Si₃₃N₁₉ at 2.093 g/cm³", "family": "covalent amorphous films", "design": {"base": "B", "second": "Si", "second_percent": 33, "third": "N", "third_percent": 19, "fourth": null, "fourth_percent": 0, "packing": 80}, "nominal_atomic_percent": {"B": 48.0, "N": 19.0, "Si": 33.0}, "method": "One cell of this glass, which learned potentials quenched from the melt and DFT then relaxed. One cell's values scatter about the glass's. Springs hindered gas molecules from forming while it was hot, and where there is Si they also hinder any O from bonding to C or H. The density is an input. So fast a quench leaves far more dangling bonds than a real film has, and the composition may really crystallise or unmix. VASP then calculated the cells in r²SCAN+rVV10 at one k-point, without spin. A cell counts as relaxed if no force is over 0.15 eV/Å. A learned potential proposes how the ions follow a strain or a field, and directions in which it slides are pinned. That can leave one cell's modulus a fifth too high. The moduli are Voigt's averages, an upper bound. Neighbours are counted within 0.4 Å of the sum of their covalent radii but not across four-membered rings, and their means are over the atoms other than hydrogen. The mean bond length averages each kind of bond's median, and leaves out bonds to hydrogen. The formation energy is from the elements' crystals and molecules, whose runs had their own cutoff and k-meshes, with no correction. The electrons' responses are plain r²SCAN's. The spectrum is of independent electrons on a finer mesh, with the empty bands raised by HSE06's shift. The index is at 633 nm, from ε∞ in a finite field, with that spectrum's dispersion. A defect's absorption can pull a cell's index below √ε∞.", "check_against_measurements": {"summary": "Against measurements on deposited films, at their measured densities, this method's mean error, and its root-mean-square error in a change, were: Young's modulus 15% high and 31% (9 cases, and 4 with no value); index 31% high and 76% (10 cases, and 7 with no value); dielectric constant κ 4% low and 23% (13 cases, and 1 with no value). Over amorphous materials of all sorts, they were 1% high and 2% for 50 bond lengths, and 1% high and 13% for 53 coordination numbers. The index did no better than predicting no change. No formation energy or thermal conductivity was compared.", "properties": {"Young's modulus": {"bar": "missed, with an error in a change of 31%, against a bar of 22% and 143% for predicting no change", "least_change_taken_as_resolved": "37%"}, "dielectric constant κ": {"bar": "missed, with an error in a change of 23%, against a bar of 15% and 40% for predicting no change", "least_change_taken_as_resolved": "27%"}, "mean bond length": {"bar": "missed, with an error in a change of 2.7% among films, against a bar of 2% and 22% for predicting no change", "least_change_taken_as_resolved": "4%"}, "mean coordination number": {"bar": "missed, with an error in a change of 13% (15% among films), against a bar of 10% and 69% for predicting no change", "least_change_taken_as_resolved": "17%"}}, "failed": {"refractive index": "an error in a change of 76%, against a bar of 3.5% and 18% for predicting no change"}}, "caution": "Some of these results are doubtful; see the notes after them.", "atoms_in_the_cell": {"B": 49, "N": 19, "Si": 34}, "density_g_per_cm3": 2.093, "youngs_modulus_gpa": 142.589, "mean_coordination": 4.176, "mean_bond_length_angstrom": 1.903, "formation_energy_ev_per_atom": -0.085, "pressure_gpa": -6.466, "bulk_modulus_gpa": 78.948, "shear_modulus_gpa": 59.463, "hse06_gap_between_levels_at_gamma_ev": 0.396, "failures": ["It gave no response to a field. Its ε∞ was very uneven or far too large, as a level in the gap can make it, and is left out."], "structure_from_the_learned_potential": {"cubic_cell_side_angstrom": 11.157, "positions_angstrom": {"B": [[7.546, 2.049, 7.628], [2.335, 2.525, 3.605], [9.543, 2.936, 6.003], [8.919, 1.478, 8.621], [3.001, 4.238, 3.052], [6.935, 2.49, 4.583], [0.172, 11.048, 0.912], [8.142, 10.529, 9.942], [3.453, 4.68, 10.069], [4.033, 7.61, 9.103], [5.57, 7.299, 9.919], [9.874, 6.305, 8.982], [9.983, 6.866, 7.32], [0.579, 0.561, 3.392], [4.623, 4.331, 5.587], [4.836, 5.929, 8.88], [9.722, 6.624, 1.779], [2.394, 2.506, 5.336], [8.131, 11.1, 1.2], [7.892, 2.568, 6.02], [3.997, 2.712, 6.047], [0.863, 2.046, 1.566], [2.5, 7.534, 9.883], [1.928, 4.099, 4.496], [9.894, 9.095, 0.698], [2.414, 5.967, 10.601], [3.081, 6.026, 8.974], [3.178, 6.966, 4.49], [3.825, 1.687, 4.606], [10.745, 2.351, 7.021], [10.738, 4.055, 6.394], [9.095, 1.432, 6.848], [8.806, 5.742, 4.957], [6.644, 1.273, 10.629], [7.324, 3.797, 7.563], [10.755, 5.368, 7.722], [10.177, 3.907, 2.098], [0.579, 4.922, 5.225], [8.498, 7.129, 8.22], [3.5, 5.206, 0.632], [5.263, 2.865, 4.714], [10.295, 5.697, 5.932], [6.251, 5.756, 10.094], [3.406, 5.207, 4.551], [4.809, 4.437, 3.801], [9.743, 10.311, 2.67], [1.596, 1.127, 10.348], [2.898, 4.141, 5.948], [9.74, 10.565, 7.931]], "N": [[10.11, 7.64, 0.74], [2.573, 4.825, 1.747], [1.59, 11.139, 9.459], [0.35, 0.252, 4.788], [0.937, 1.045, 0.474], [10.462, 5.381, 1.926], [9.213, 10.009, 3.956], [9.026, 0.066, 9.044], [1.389, 1.65, 2.875], [10.778, 9.594, 8.188], [10.98, 10.976, 2.356], [1.019, 5.756, 10.992], [1.177, 8.138, 9.866], [7.558, 0.177, 11.063], [0.186, 3.312, 1.425], [9.112, 3.232, 2.809], [9.425, 11.128, 6.639], [10.863, 9.998, 0.012], [8.914, 9.911, 1.508]], "Si": [[10.219, 10.34, 5.329], [11.08, 6.989, 10.467], [7.717, 6.029, 6.648], [6.162, 9.485, 5.522], [3.938, 1.858, 7.888], [2.033, 5.425, 7.347], [0.879, 4.887, 1.267], [5.577, 9.712, 2.975], [7.89, 2.913, 9.497], [8.214, 6.752, 3.28], [4.293, 10.797, 4.558], [7.762, 1.977, 2.652], [2.551, 2.861, 9.493], [4.35, 7.621, 2.783], [6.058, 2.524, 1.011], [3.943, 8.57, 5.47], [7.739, 9.019, 3.804], [0.517, 3.652, 8.272], [5.549, 4.805, 0.559], [8.504, 3.837, 4.358], [4.409, 2.627, 2.838], [8.027, 5.276, 9.154], [1.388, 6.962, 5.63], [3.83, 9.188, 7.76], [6.036, 1.128, 8.633], [10.946, 8.52, 6.716], [6.032, 10.032, 7.826], [7.292, 8.554, 9.187], [2.436, 0.02, 7.87], [4.02, 7.35, 0.271], [1.062, 1.214, 6.126], [5.947, 5.818, 2.735], [0.552, 9.734, 9.658], [5.683, 5.025, 7.168]]}}, "structure_relaxed_by_dft": {"cubic_cell_side_angstrom": 11.157, "positions_angstrom": {"B": [[7.521, 2.104, 7.653], [2.324, 2.53, 3.612], [9.602, 2.897, 5.998], [8.98, 1.515, 8.646], [2.978, 4.251, 3.057], [6.946, 2.449, 4.604], [0.185, 11.03, 0.931], [8.142, 10.527, 9.914], [3.4, 4.624, 10.097], [4.001, 7.669, 9.136], [5.609, 7.385, 9.888], [9.831, 6.373, 8.932], [9.907, 6.928, 7.233], [0.591, 0.555, 3.411], [4.661, 4.299, 5.602], [4.866, 6.028, 8.854], [9.707, 6.612, 1.757], [2.402, 2.506, 5.347], [8.118, 11.05, 1.222], [7.905, 2.622, 6.043], [4.028, 2.68, 6.046], [0.861, 2.024, 1.579], [2.487, 7.469, 9.873], [1.937, 4.116, 4.546], [9.908, 9.078, 0.693], [2.333, 5.887, 10.533], [3.1, 5.988, 8.963], [3.201, 6.972, 4.498], [3.827, 1.681, 4.595], [10.774, 2.362, 7.076], [10.771, 4.084, 6.462], [9.139, 1.461, 6.883], [8.745, 5.73, 4.921], [6.576, 1.16, 10.676], [7.372, 3.895, 7.585], [10.51, 5.35, 7.722], [10.18, 3.896, 2.108], [0.608, 5.02, 5.303], [8.461, 7.184, 8.154], [3.431, 5.216, 0.617], [5.284, 2.843, 4.725], [10.231, 5.673, 5.929], [6.262, 5.809, 10.089], [3.438, 5.197, 4.586], [4.837, 4.431, 3.8], [9.769, 10.307, 2.689], [1.595, 1.125, 10.365], [2.97, 4.096, 5.958], [9.761, 10.581, 7.945]], "N": [[10.117, 7.621, 0.718], [2.53, 4.857, 1.751], [1.602, 11.136, 9.47], [0.355, 0.254, 4.812], [0.946, 1.033, 0.489], [10.453, 5.375, 1.914], [9.225, 10.007, 3.973], [9.057, 0.094, 9.061], [1.378, 1.652, 2.891], [10.795, 9.594, 8.194], [11.003, 10.96, 2.373], [0.943, 5.668, 10.901], [1.186, 8.114, 9.907], [7.548, 0.129, 11.074], [0.173, 3.283, 1.432], [9.096, 3.227, 2.817], [9.421, 11.145, 6.649], [10.875, 9.987, 0.027], [8.928, 9.876, 1.535]], "Si": [[10.229, 10.347, 5.35], [11.044, 6.974, 10.438], [7.682, 6.018, 6.601], [6.146, 9.513, 5.448], [3.954, 1.851, 7.898], [2.116, 5.353, 7.295], [0.844, 4.856, 1.231], [5.557, 9.713, 2.922], [7.903, 2.973, 9.502], [8.188, 6.75, 3.227], [4.238, 10.771, 4.524], [7.769, 1.973, 2.629], [2.551, 2.869, 9.501], [4.374, 7.619, 2.777], [6.0, 2.483, 1.023], [3.96, 8.562, 5.518], [7.753, 9.041, 3.724], [0.444, 3.693, 8.402], [5.482, 4.753, 0.458], [8.629, 3.801, 4.423], [4.384, 2.635, 2.852], [8.046, 5.36, 9.138], [1.434, 6.976, 5.602], [3.813, 9.196, 7.761], [6.027, 1.103, 8.649], [10.974, 8.532, 6.71], [6.019, 10.047, 7.757], [7.31, 8.608, 9.129], [2.434, 0.033, 7.874], [4.199, 7.284, 0.316], [1.079, 1.213, 6.153], [5.954, 5.803, 2.68], [0.567, 9.727, 9.676], [5.666, 5.086, 7.154]]}}, "notes_on_the_results": {"known_limit": "A later test found that the cells of amorphous B₄₈Si₃₃N₁₉ at 2.093 g/cm³ (a packing of 80) have partly unmixed. On average, N is 37% of the atoms in a cell's richer half and 1% in the other, where a random mix would give about 25% and 12%. The means over the cells may therefore depend on their size, and needn't be a uniform film's. "}, "run_times": ["melt and quenches on learned NEPs in LAMMPS, and an anneal on PET-MAD-S 1.6, 6 runs (98 to 102 atoms): 4,216 to 4,608 s each on 4 vCPUs (AMD EPYC).", "r²SCAN+rVV10 relaxation in VASP, 5 runs (98 to 102 atoms): 509 to 780 s each on 16 vCPUs (AMD EPYC).", "r²SCAN response to a field in VASP, 3 runs (98 to 102 atoms): 1,929 to 2,361 s each on 16 vCPUs (AMD EPYC).", "r²SCAN+rVV10 force constants in VASP, 3 runs (98 to 102 atoms): 401 to 618 s each on 16 vCPUs (AMD EPYC, Intel Xeon).", "r²SCAN+rVV10 elastic constants in VASP, 5 runs (98 to 102 atoms): 757 to 1,281 s each on 16 vCPUs (AMD EPYC, Intel Xeon).", "HSE06 levels in VASP, 3 runs (98 to 102 atoms): 76 to 135 s each on 16 vCPUs (AMD EPYC, Intel Xeon).", "r²SCAN optical spectrum in VASP, 3 runs (98 to 102 atoms): 235 to 591 s each on 16 vCPUs (AMD EPYC, Intel Xeon).", "r²SCAN response to a field in VASP (again, by damped steps, as the Born charges had missed their sum rule) (102 atoms): 4,652 s on 16 vCPUs (Intel Xeon).", "r²SCAN response to a field in VASP (again, by damped steps, as the Born charges had missed their sum rule), with no result: 12,894 s on 16 vCPUs (AMD EPYC)."]}